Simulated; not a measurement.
{"formula": "C3H3MnNaO6", "space_group": "P2_13", "property": "refractive index and optical absorption", "method": {"name": "r²SCAN+U+rVV10 by independent particles, moved to HSE06's gap, without excitons, local fields, phonons or spin–orbit coupling", "program": "dft", "known_error": "We have no test on magnets, and in our tests on 54 other crystals with direct gaps over 1.2 eV, it missed the refractive index measured below the gap by 3% on average."}, "notes": ["In a magnet one shift for all transitions is crude, and those within an ion's own shell, which colour many such crystals, are missing.", "The onsets share the error of HSE06's gap. We have no test on such salts of divalent manganese, and in our tests on ten ionic halides without moments, to which it gave 4 to 6 eV, HSE06 was 1.1 to 2.6 eV narrower than the measured band gap.", "Coordinates of k are in the reciprocal axes of the conventional cell.", "The remaining notes are on the crystal's structure and ground state.", "In our tests on oxides of divalent Mn or Ni, the gap in r²SCAN with a U was mostly too narrow, by up to 1.8 eV.", "r²SCAN+U+rVV10 can choose the wrong magnetic order, or give one to a crystal that really has none."], "caution": "The crystal's structure or ground state is in some doubt; see the notes after the results.", "values": {"refractive_index_at_long_wavelengths": 1.49, "electronic_permittivity": 2.22, "refractive_index_at_589_nm": 1.5, "abbe_number": 49, "onset_of_direct_absorption_at_1_per_μm_eV": 5.22, "onset_above_band_gap_eV": 0.18, "onset_of_direct_absorption_at_10_per_μm_eV": 6.66, "direct_absorption_at_589_nm_per_μm": 0, "efficiency_of_an_ideal_solar_cell_0.5_μm_thick_by_direct_absorption_percent": 0.0}, "structure": {"cell": {"a": 9.063}, "sites": [["Na", "4a", 0.0603, 0.0603, 0.0603], ["Mn", "4a", 0.6236, 0.6236, 0.6236], ["H", "12b", -0.0031, 0.9346, 0.7125], ["C", "12b", 0.0203, 0.2096, 0.3896], ["O", "12b", 0.0403, 0.0947, 0.3155], ["O", "12b", 0.0472, 0.8228, 0.1535]], "relaxed_in": "r²SCAN+U+rVV10 (U = 1.7 eV on Mn)", "starting_structure": "a measured one from the Crystallography Open Database"}, "ground_state": {"method": "r²SCAN+U+rVV10", "program": "dft", "energy_above_hull_meV_per_atom": 138, "magnetic_order": "antiferromagnetic", "kind_of_order_is_decided_in_this_method": false}, "notes_on_the_results": {"notes": ["Every transition is moved up by 1.21 eV, which makes the least direct gap 5.03 eV, as in HSE06. That is also its band gap.", "The transition across r²SCAN+U+rVV10's least direct gap, at a point near k = (0.49, 0.29, 0.48), is forbidden or nearly so: its Kane energy 2|p|²/m is under 0.01 eV. The first transition at that point whose mean Kane energy is 1 eV or more lies 2.69 eV higher.", "The polarisations' onsets lie close together: their spread, from where one reaches 1 per μm to where all do, is 0.06 eV.", "Up to 12 eV, the mean ε₂, smoothed by 0.1 eV, has peaks of 2.2 at 7.8 eV, 1.7 at 9.6 eV and 1.5 at 11.1 eV.", "The remaining notes are on the crystal's structure and ground state.", "Its volume ends 7% smaller than in the measured structure from which it began.", "The magnetic order is undecided, since the lowest states are too close to rank with confidence.", "The gap depends on the order: in r²SCAN+U+rVV10 and on the same k-points, another state, with a net moment of 5.0 μB per formula unit, has a gap that is 0.09 eV narrower."]}, "run_times": {"this_property": ["HSE06 single point with band energies (56 atoms, 2×2×2 k-mesh, bands at 2 k-points, spin-polarised): 56 s on 32 vCPUs (AMD EPYC).", "r²SCAN+U+rVV10 single point with independent-particle optics (56 atoms, 54 k-points, 331 bands, k·p interpolation between the k-points, spin-polarised): 3.6 min on 16 vCPUs (AMD EPYC).", "r²SCAN+U+rVV10 single point with independent-particle optics (56 atoms, 54 k-points, 1 k-point for the optics, 114 empty bands, spin-polarised): 3.9 min on 16 vCPUs (AMD EPYC).", "Together these used 2.5 vCPU-hours."]}}